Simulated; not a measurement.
{"formula": "ScHf2Fe", "space_group": "Cmcm", "property": "magnetic ground state among collinear orders", "method": {"name": "r²SCAN", "program": "dft", "known_error": "On metals of V to Ni other than oxides and halides in our tests, it told rightly whether a magnet has a net moment or is an antiferromagnet in 82 of 96, made strong magnets' net moments 14% too large on average, and gave moments to 13 of 22 that have no magnetic order. Its competing phases and elements may have used any of our builds. Put on one zero, their energies agreed within 0.13 meV per atom in nine of ten, but about one magnetic run in fifty ended in another state."}, "notes": ["The moments are spins alone, and a site's is that within a sphere whose radius is about 0.4 of its atom's shortest bond.", "The values with spin–orbit coupling rest on a further run, with no atom moved and the spins started along c. All the others leave it out.", "r²SCAN puts the magnetic metals Cr, Fe and Co too low in energy beside many of their compounds, so one that has been made can seem unstable, most of all where that element is among its competing phases.", "Plain r²SCAN's moments in the antiferromagnetic metals that we tested were about right where the measured ones are large, but 1 to 2 μB too high where those are about 2 μB or less. Plain r²SCAN also gives moments, small or large, to many metals that have no magnetic order."], "caution": "Some of these results are doubtful; see the notes after them.", "values": {"magnetic_order": "antiferromagnetic", "kind_of_order_is_decided_in_this_method": true, "net_moment_μB_per_formula_unit": 0.0, "site_moments_μB": {"Sc": [0.05, -0.05], "Hf": [0.15, -0.15], "Fe": [1.69, -1.69]}, "with_spin_orbit": {"sizes_of_spin_moments_μB": {"Hf": 0.15, "Fe": 1.68}}, "without_it_on_the_same_k_points": {"sizes_of_spin_moments_μB": {"Hf": 0.16, "Fe": 1.68}}, "list_of_orders": [{"order": "the ground state's order (spins opposed in none of the Fe–Fe pairs at 3.35 Å, all at 4.58 Å and all at 5.78 Å)", "energy_meV_per_magnetic_atom": -5.5}, {"order": "parallel spins", "energy_meV_per_magnetic_atom": 0}, {"order": "spins opposed in none of the Fe–Fe pairs at 3.35 Å, half at 4.58 Å and none at 5.78 Å", "energy_meV_per_magnetic_atom": 4.2}, {"order": "spins opposed in none of the Fe–Fe pairs at 3.35 Å, half at 4.58 Å and all at 5.78 Å", "energy_meV_per_magnetic_atom": 14.4}, {"order": "spins opposed in all of the Fe–Fe pairs at 3.35 Å, half at 4.58 Å and half at 5.78 Å", "energy_meV_per_magnetic_atom": 58}]}, "structure": {"cell": {"a": 3.387, "b": 11.139, "c": 8.391}, "sites": [["Sc", "4c", 0, 0.0615, 0.25], ["Hf", "8f", 0, 0.3595, 0.0595], ["Fe", "4c", 0, 0.7546, 0.25]], "relaxed_in": "r²SCAN", "starting_structure": "a calculated one from the Alexandria database"}, "ground_state": {"method": "r²SCAN", "program": "dft", "energy_above_hull_meV_per_atom": 111}, "notes_on_the_results": {"notes": ["By their coarse meshes of k-points, the list's energies can be several meV off.", "Spins are parallel out to 3.39 Å, and opposed in all of the Fe–Fe pairs at 4.53 Å and in all at 5.82 Å. The spins form alternating (011) layers, 3.4 Å apart.", "This is the lowest state found from 17 collinear starts. The list's distances and energies, per Fe, are from rougher runs with fewer k-points, on the structure relaxed from parallel spins. With the two compared states relaxed and with the full k-points, this state lies 11.9 meV per Fe below parallel spins. The list leaves out further states, from +18.8 up."]}}